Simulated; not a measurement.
{"formula": "Rb3Ta2AsS11", "space_group": "Cc", "property": "the gap in a hybrid made for molecules, with unscreened exchange at long range", "method": {"name": "a long-range corrected hybrid, starting from the crystal as relaxed in r²SCAN+rVV10", "program": "dft", "settings": {"hybrid": "CAM-B3LYP"}, "run_in": "CAM-B3LYP", "as_run": ["The DFT code calculated the crystal as relaxed in r²SCAN+rVV10, with no atom moved, in CAM-B3LYP, which has 19% exact exchange at short range and 65% at long range, with parameters fitted to molecules."], "in_general": "CAM-B3LYP (Yanai et al., 2004) and LC-ωPBE (Vydrov and Scuseria, 2006) lack a crystal's screening. Spin–orbit coupling and zero-point motion are left out. Allowing for those, in our tests CAM-B3LYP's gaps were 1 to 3 eV too wide in semiconductors and main-group oxides, and LC-ωPBE's 4 to 5, reaching 5 and 7 with partly filled d shells. CAM-B3LYP was within about 1 eV in alkali halides and alkaline-earth fluorides. The DFT code gives the levels and the moments. Our own scripts find the band edges, taking levels between the k-mesh's points from a like hybrid of shorter range."}, "notes": ["The DFT code calculated the crystal as relaxed in r²SCAN+rVV10, with no atom moved, in CAM-B3LYP, which has 19% exact exchange at short range and 65% at long range, with parameters fitted to molecules."], "structure": {"cell": {"a": 14.492, "b": 12.793, "c": 9.602, "beta": 99.45}, "sites": [["Rb", "4a", 0, 0.0655, 0], ["Rb", "4a", 0.1175, 0.4188, 0.7573], ["Rb", "4a", 0.2478, 0.0782, 0.6701], ["Ta", "4a", 0.1998, 0.2303, 0.2773], ["Ta", "4a", 0.3851, 0.2928, 0.091], ["As", "4a", 0.4656, 0.1568, 0.8296], ["S", "4a", 0.0317, 0.1672, 0.681], ["S", "4a", 0.0959, 0.3047, 0.074], ["S", "4a", 0.1177, 0.3424, 0.4293], ["S", "4a", 0.1328, 0.0826, 0.3308], ["S", "4a", 0.202, 0.2085, 0.0217], ["S", "4a", 0.2986, 0.4566, 0.0359], ["S", "4a", 0.3052, 0.4057, 0.2415], ["S", "4a", 0.332, 0.2509, 0.473], ["S", "4a", 0.3658, 0.1673, 0.3024], ["S", "4a", 0.3997, 0.3151, 0.8379], ["S", "4a", 0.4012, 0.1032, 0.0196]], "relaxed_in": "r²SCAN+rVV10", "starting_structure": "a measured one from the Crystallography Open Database"}, "values": {"band_gap_by_CAM-B3LYP_in_eV": 5.61}, "notes_on_the_results": {"notes": ["Band gap (CAM-B3LYP): 5.61 eV, indirect, from Γ to a point near k = (0.85, 0, −0.58). The least direct gap is 5.70 eV, at a point near k = (0.71, 0.02, 0.39). r²SCAN+rVV10's own gap is 2.10 eV, and its least direct gap is 2.18 eV. Here k is in the reciprocal axes of the conventional cell."]}, "run_times": {"this_calculation": ["CAM-B3LYP single point (34 atoms, 12 k-points): 2.6 min on 32 vCPUs (AMD EPYC).", "The DFT code, double-range-separated hybrid single point with band energies (34 atoms, 12 k-points, bands at 5 k-points): 6.1 min on 32 vCPUs (AMD EPYC).", "Together these used 4.6 vCPU-hours."]}}